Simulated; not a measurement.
{"fragment": "SiHI2", "formula": "SiHI2", "covered_by": "I*, 7 in the cell, or 5.6 a nm²", "face": "tetragonal WSi₂(112)", "about": "Part of a network of reactions for the thermal atomic layer deposition of WSi2 on itself. The slab was cut from the crystal at rev-vdW-DF2's lattice (a = 3.226, c = 7.858 Å), and is 8.4 Å thick, with its lowest 57% of atoms held and Si outermost. In rev-vdW-DF2 it had the lowest surface energy of 19 endings of 9 low-index faces that aren't polar, each in its smallest cell, at chemical potentials midway between those of the film's equilibria with its two neighbouring solids. In rev-vdW-DF2's tests of this slab with Cl, CO and an adatom, a finer k-mesh than the energies' moved an energy of adsorption by up to 0.005 eV (0.3%), a wider cell (where the site was the same) by 0.04 eV (2.4%), and more held layers by 0.09 eV (5.5%), where the percentages are of those energies' mean size. Its outer atoms shift off their symmetric places, in patterns that lie within 0.02 eV a cell of one another. The film is taken to be this form of the crystal, though it may grow in another, or be amorphous.", "method": "Plane-wave PAW DFT in our DFT code. rev-vdW-DF2 made the structures and vibrations, from starts that learned potentials proposed, and r²SCAN+rVV10, optB88-vdW and RPBE are single points on those structures. optB88-vdW is close kin to rev-vdW-DF2, so their agreement shows little. RPBE has no dispersion, so it binds large fragments too weakly, to the slab and to each other. A star marks what is adsorbed. Energies are electronic, with no zero-point energy unless they say so. PET-MAD ran with D3 dispersion. The slab is W24Si60, with its lowest 48 atoms held, in a cell of 1.24 nm² by 25 Å, with a dipole correction. Its k-mesh is 2×2 shifted for structures and 3×3 for energies, which are extrapolated from a Gaussian smearing of 0.2 eV. Each energy had a search for lower electronic states. rev-vdW-DF2's also tested for a magnet, and the other methods have spin only where it found one. In a bond or a structure the slab's atoms are marked (s) and the layer's (l), and z is from the slab's highest atom under the layer alone. Atoms count as bonded within 1.22 times the sum of their covalent radii plus 0.1 Å, and hollows of different stacking aren't told apart. Wavenumbers are with the slab held still, so by the reduced mass the stretch of a bond to one of its atoms is too low, by up to about half where that atom is much the lighter. The layer is held still too, so the stretch of a heavy atom's bond to one of its light atoms can be several times too low. The layer's copies are spectators, and whatever the equation names is added to them. Every structure has that same count, which stay whole on the slab but are arranged anew, and its energy is taken against the layer alone, as its own search arranged it, which needn't be the lowest way. What is added can squeeze the spectators into the rest of a small cell, which can cost more than on a wide face at this coverage. Only a metal atom that is added, bare or in a complex, may bond to spectators, and not if one of its ligands is their like. Any other bond to one counts as another species, and so as another step. Whether such a layer would form, or last at a process's temperature, isn't tested here.", "the_layer_alone_in_rev-vdW-DF2": {"copies_by_their_bonds": {"I to 1 Si": 6, "I to 2 Si and 1 W": 1}, "it_rebuilds_the_face": "It moves atoms of the slab by up to about 1.4 Å."}, "known_errors": ["Against 9 binding energies of H, O and small molecules on Ru, Rh and Ir, derived from measurements, the mean absolute error was 0.33 eV (29% of the mean size) in rev-vdW-DF2, 0.49 (43%) in r²SCAN+rVV10, 0.33 (29%) in optB88-vdW and 0.29 (25%) in RPBE. In rev-vdW-DF2, all of them were too strong. RPBE's error is mostly that of NH₃ and two alkanes, which it binds too weakly or not at all. In rev-vdW-DF2, 7 differences between them of over 0.2 eV (0.61 on average) were 25% off, and 100% had the right sign. So rev-vdW-DF2 missed our pass mark (0.2 eV and 25%, with differences under 50% off and 85% right in sign). Trends between faces are barely tested. No measured case had a halogen, a precursor or a large ligand, or was on Mo or a compound.", "That check is of clean faces. Among spectators only two values were checked, water's binding among O on Ru and CO's barrier to burning among O on Rh (with 0.44 of a layer, against the measured 0.5), and the mean absolute error was 0.18 eV (20% of the mean size) in rev-vdW-DF2, 0.33 (37%) in r²SCAN+rVV10, 0.18 (21%) in optB88-vdW and 0.27 (30%) in RPBE. These are too few for a pass.", "A lower arrangement may exist. A fragment that is no step's reactant has seldom had such a start.", "Of 161 random states and tops on covered faces, a search twice as long from another seed found one lower by over 0.1 eV for 29 (18%), by 1.12 eV at most, and only a higher one for 25. It found one for 1 of the 2 that had none.", "In 14 random cases with no spin in the narrower cells, VASP's r²SCAN+rVV10 gave the saddles' heights over their two ends within 0.008 eV of this program's on average (1.0% of their mean size), and 0.04 eV at worst."], "search": "The learned potential PET-MAD relaxed 124 starts, and then 64 changes to the lowest. Some were set aside, as it bonded to a spectator (26 starts); it broke up (9 starts); a spectator rose out of contact with the slab (7 starts); one of the slab's atoms left its site (7 starts); two spectators came within bonding distance (1 start). Another learned potential relaxed the lowest again. DFT relaxed 5 of the proposed structures.", "reaction": "2 HI(g) + SiH4(g) → SiHI2* + 2.5 H2(g)", "its_energy_eV": {"covered": {"rev-vdW-DF2": -1.3, "r²SCAN+rVV10": -1.41, "optB88-vdW": -1.36, "RPBE": 0.5, "range": "1.91 eV, 167% of their mean size (0.11 eV without RPBE)", "signs": "differ, but only by RPBE's"}, "clean": {"rev-vdW-DF2": -2.7, "r²SCAN+rVV10": -2.84, "optB88-vdW": -2.8, "RPBE": -1.79}}, "rise_from_the_clean_face_eV": {"rev-vdW-DF2": 1.4, "r²SCAN+rVV10": 1.43, "optB88-vdW": 1.44, "RPBE": 2.29, "range": "0.89 eV, 54% of their mean size (0.04 eV without RPBE)", "signs": "agree"}, "in_rev-vdW-DF2": {"bonded": "Si to 1 Si", "bonded_on_the_clean_face": "Si to 1 Si", "bonds_to_the_slab_Å": {"Si2–Si(s)": [2.39]}, "own_bonds_Å": {"I1–Si2": 2.47, "Si2–H3": 1.5, "Si2–I4": 2.48}, "bader_charge_e": -0.09, "bader_charges_e": {"I1": -0.47, "Si2": 1.45, "H3": -0.61, "I4": -0.46}, "work_function_eV": {"the_layer_alone": 5.13, "with_it": 5.1}, "wavenumbers_cm-1": "25 43 50 53 60 97 208 347 356 639 672 2090", "to_the_nearest_spectators_Å": ["H3–I(l) 3.74", "I1–I(l) 3.80", "I4–I(l) 3.81"], "structure_Å": "I1 0.00 0.00 2.95; Si2 0.75 2.18 2.06; H3 2.25 2.14 2.00; I4 0.24 3.88 3.80; Si(s) 0.11 2.39 -0.23; I(l) 5.98 2.16 2.23; I(l) 1.19 -3.18 1.25; I(l) -3.04 2.71 2.28"}, "doubts": ["Some of these results are doubtful; see the notes after them."], "notes_on_the_results": {"doubts": ["SiHI2*, with the layer, moves an atom of the slab by about 0.93 Å, so it doesn't simply lie on the face as that was cut.", "In rev-vdW-DF2 2 of 5 starts of SiHI2* on the clean face didn't stay as they were. The lowest of those became SiI2* + H*, 0.41 eV below the given state, which may be short-lived."]}, "run_times": ["a search for a fragment's layers with the learned potential PET-MAD (102 atoms): 2,948 s on 16 vCPUs (AMD EPYC).", "anneals by molecular dynamics, and relaxations with a learned potential, and not DFT (91 atoms): 115 s on one shared H100.", "relaxations with a learned potential, and not DFT, 2 runs (91 to 95 atoms): 1 s each on one shared H100.", "rev-vdW-DF2 relaxation of a slab in our DFT code, 10 runs (91 to 95 atoms): 81 to 141 s each on 16 vCPUs (AMD EPYC, Intel Xeon).", "rev-vdW-DF2 single point on a slab in our DFT code, with a search for lower electronic states, 3 runs (91 to 95 atoms): 32 to 569 s each on 16 vCPUs (AMD EPYC, Intel Xeon).", "a search for a fragment's poses with the learned potential PET-MAD (88 atoms): 400 s on 16 vCPUs (Intel Xeon).", "a search for a fragment's poses among spectators with the learned potential PET-MAD (95 atoms): 655 s on 16 vCPUs (Intel Xeon).", "r²SCAN+rVV10 single point on a slab in our DFT code, with a search for lower electronic states, 2 runs (91 to 95 atoms): 120 to 461 s each on 16 vCPUs (AMD EPYC, Intel Xeon).", "optB88-vdW single point on a slab in our DFT code, with a search for lower electronic states, 2 runs (91 to 95 atoms): 51 to 55 s each on 16 vCPUs (AMD EPYC).", "RPBE single point on a slab in our DFT code, with a search for lower electronic states, 2 runs (91 to 95 atoms): 57 to 137 s each on 16 vCPUs (AMD EPYC, Intel Xeon).", "rev-vdW-DF2 force constants of an adsorbate by finite differences in our DFT code (95 atoms): 272 s on 16 vCPUs (AMD EPYC)."]}